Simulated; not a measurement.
{"formula": "SrCaRu2O6", "space_group": "Pmc2_1", "property": "magnetic ground state among collinear orders", "method": {"name": "r²SCAN", "program": "dft", "known_error": "On oxides and halides that come out as metals without a U in our tests, it told rightly whether a magnet has a net moment or is an antiferromagnet in 25 of 44, and gave moments to 32 of 38 that have no magnetic order. Its competing phases and elements may have used any of our builds. Put on one zero, their energies agreed within 0.13 meV per atom in nine of ten, but about one magnetic run in fifty ended in another state."}, "notes": ["The moments are spins alone, and a site's is that within a sphere whose radius is about 0.4 of its atom's shortest bond. That holds only a third to three quarters of a 4d or 5d ion's spin.", "A label such as O1 counts that element's sites, in the structure's order.", "Without a U, r²SCAN can turn an insulating oxide or halide with moments into a metal.", "r²SCAN can give a metal moments that are too large, or that the real one lacks, and can choose the wrong order."], "caution": "Some of these results are doubtful; see the notes after them.", "structure": {"cell": {"a": 7.783, "b": 5.461, "c": 5.535}, "sites": [["Sr", "2a", 0, 0.2424, 0], ["Ca", "2b", 0.5, 0.2596, 0.0871], ["Ru", "4c", 0.2547, 0.2485, 0.5374], ["O", "2a", 0, 0.3121, 0.5435], ["O", "2b", 0.5, 0.1644, 0.515], ["O", "4c", 0.2209, 0.043, 0.2457], ["O", "4c", 0.297, 0.4565, 0.8293]], "relaxed_in": "r²SCAN", "starting_structure": "a calculated one from the Materials Project"}, "values": {"magnetic_order": "ferromagnetic", "kind_of_order_is_decided_in_this_method": true, "net_moment_μB_per_formula_unit": 4.0, "magnetisation_T": 0.4, "site_moments_μB": {"Ru": 1.12, "O1": 0.18, "O2": 0.14, "O3": 0.17, "O4": 0.16}, "spin_polarisation_at_fermi_level_percent": -100, "whole_band_gap_of_the_insulating_spin_eV": 1.16, "list_of_orders": [{"order": "parallel spins", "energy_meV_per_magnetic_atom": 0}, {"order": "spins opposed in none of the Ru–Ru pairs at 3.82 Å, none at 3.88 Å, none at 3.90 Å and all at 3.96 Å", "energy_meV_per_magnetic_atom": 33}, {"order": "spins opposed in all of the Ru–Ru pairs at 3.82 Å, none at 3.88 Å, none at 3.90 Å and none at 3.96 Å", "energy_meV_per_magnetic_atom": 33}, {"order": "spins opposed in none of the Ru–Ru pairs at 3.82 Å, none at 3.88 Å, all at 3.90 Å and none at 3.96 Å", "energy_meV_per_magnetic_atom": 51}, {"order": "spins opposed in all of the Ru–Ru pairs at 3.82 Å, all at 3.88 Å, all at 3.90 Å and all at 3.96 Å", "energy_meV_per_magnetic_atom": 148}]}, "ground_state": {"method": "r²SCAN", "program": "dft", "energy_above_hull_meV_per_atom": 11}, "notes_on_the_results": {"notes": ["By their coarse meshes of k-points, the list's energies can be several meV off.", "The polarisation is averaged over about 0.1 eV, and is negative since it favours the minority spin.", "The pairs that O bridges at over 140° are Ru–O–Ru at 3.82 to 3.96 Å (152 to 160°).", "This is the lowest state found from 25 collinear starts. The list's distances and energies, per Ru, are from rougher runs with fewer k-points, on the structure relaxed from parallel spins. With the two compared states relaxed and with the full k-points, the best other state of short period (spins opposed in all of the pairs at 3.82 Å, none at 3.88 Å, none at 3.90 Å and all at 3.96 Å) lies 60 meV per Ru higher. An order that turns over less often, as with two layers up and two down, or unevenly, as with one spin in four, lies closer to parallel spins, at +29 meV per Ru with the full k-points, but isn't counted as the best other state. At least one more order whose period is longer than the shortest in its direction lies closer too, and isn't counted either. The list leaves out further states, from +60 up.", "It is a half-metal, with its gap in the majority spin.", "The ground state leaves out spin–orbit coupling, which is strong on Ru, and can change or remove the moments, and with them the order and any gap."]}}